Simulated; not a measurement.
{"material": "PbHf₀.₂₅Ti₀.₇₅O₃/KTa₀.₂₅Sb₀.₇₅O₃ on PbHf₀.₂₅Ti₀.₇₅O₃(001)", "family": "junctions of perovskite oxides", "design": {"substrate": "PbHf0.25Ti0.75O3", "face": "001", "first": "PbHf0.25Ti0.75O3", "second": "KTa0.25Sb0.75O3"}, "junction": "PbHf₀.₂₅Ti₀.₇₅O₃/KTa₀.₂₅Sb₀.₇₅O₃ on PbHf₀.₂₅Ti₀.₇₅O₃(001)", "structure": "perovskite", "substrate": "PbHf₀.₂₅Ti₀.₇₅O₃", "face": "(001)", "method": {"program": "dft", "version": "0.2.0 for most permittivities and relaxations of superlattices", "settings": "PAW at 520 eV. Each layer is relaxed in r²SCAN as a strained bulk crystal. Its band edges are those of a dielectric-dependent hybrid, which is PBE0 with its share of exact exchange set once to the inverse of the layer's electronic permittivity in r²SCAN. r²SCAN adds the shifts from a finer k-mesh and from spin–orbit coupling. The potentials at the atoms of an r²SCAN superlattice line up the two layers, whose middles are held while the interfaces relax, and the barriers are the mean of its two interfaces'."}, "check_against_measurements": {"summary": "The barrier for holes was compared with five measured junctions (Schafranek et al., 2011; Treske et al., 2015; Baniecki et al., 2017; Kim et al., 2019; Hoffmann et al., 2026), which are too few for a verdict. Two of the five are photoemission values that their authors think 0.3 and 0.4 eV too small, and two more junctions were left out since laboratories disagree. Its mean error was 0.58 eV in a value, more than the measured values' mean size of 0.34 eV, and 0.43 eV in a change between two junctions, which beats predicting no change (0.73 eV) only through one of the five. Two barriers calculated as 1.1 eV were measured as 0.16 and 0.30 eV, and one calculated as −0.54 eV as 0.15 eV. HSE06, which hadn't been chosen beforehand, did better on the same five, with 0.37 eV in a value and 0.16 eV in a change. The barrier for electrons did worse than predicting no change, with a mean error of 1.2 eV on six junctions, whose values were derived from valence offsets and gaps, or from tunnelling fits that their authors call underestimates (Kim et al., 2017 and 2019; Cho et al., 2021). Alloys and the gaps are unchecked.", "properties": {"barrier for holes": {"bar": "missed, with too few cases, an error in a change of 0.43 eV, against a bar of 0.35 and 0.73 for predicting no change, and an error in a value of 0.58 eV, against a bar of 0.17", "least_change_taken_as_resolved": "0.75 eV"}}, "failed": {"barrier for electrons": "an error in a change of 0.83 eV, against a bar of 0.13 and 0.27 for predicting no change"}}, "warnings": "An alloy is one small ordered cell, the interfaces are undoped, and the atoms don't vibrate. Whether a layer could be grown, or would relax its strain, separate or take another structure, is untested. Each bulk layer keeps a centre of inversion, so a ferroelectric is calculated unpolarised. The superlattice's free planes can polarise. In five junctions with a titanate, barring their moves in the plane changed the r²SCAN line-up by up to 0.05 eV. Relaxed in the DFT code's r²SCAN, eleven alloys' lattice constants lay from 0.1% below to 0.8% above the interpolated ones, so an alloy's strains can be out by that much. Two B cations in equal amounts are in rock-salt order, whose gap may be far from a random alloy's. The layers share an AO plane at one interface and a BO₂ plane at the other, and the barriers are the mean of the two. Those planes leave no charge even where the cations' valences differ, so any electron gas is left out.", "definitions": "The barrier for electrons is the second layer's conduction edge less the first's, and that for holes is the first's valence edge less the second's. Of the four methods, the last is the result, and the only one that the check against measurements speaks of. The substrate only sets the lattice in the plane. Strain is positive under tension, against a lattice that in an alloy is interpolated linearly between calculated ones.", "barriers_from_the_first_layer_into_the_second_eV": {"r²SCAN": {"electrons": -1.007, "holes": 0.642}, "HSE06": {"electrons": -1.294, "holes": 1.09}, "dielectric-dependent hybrid": {"electrons": -0.979, "holes": 1.511}, "that hybrid with spin–orbit coupling": {"electrons": -0.941, "holes": 1.505}}, "calculated_alignment": "staggered (type II)", "layers": [{"material": "PbHf₀.₂₅Ti₀.₇₅O₃", "is_an_ordered_model_of_an_alloy": true, "strains_along_the_cell_vectors_in_the_plane_percent": [0.0, 0.0], "principal_strains_in_the_plane_percent": [0.0, 0.0], "strain_along_the_growth_percent": 0.31, "mean_bonds_A": {"Hf–O": 2.07, "Ti–O": 1.979}, "mean_B_O_B_angles_degrees": {"in the plane": 168.1, "across the plane": 171.5}, "electronic_permittivity_r2scan": 7.09, "share_of_exact_exchange": 0.141, "orbitals_of_the_edges_r2scan": {"valence": {"O 2p": 0.747, "Pb 6s": 0.249}, "conduction": {"Ti 3d": 0.998}}, "gap_eV": {"r²SCAN": 1.822, "HSE06": 2.649, "dielectric-dependent hybrid": 2.532, "that hybrid with spin–orbit coupling": 2.509}, "structure_before_relaxing_A": {"symbols": ["O", "O", "O", "O", "O", "O", "O", "O", "O", "O", "O", "O", "Hf", "Ti", "Ti", "Ti", "Pb", "Pb", "Pb", "Pb"], "cell": [[5.627, 0.0, 0.0], [0.0, 5.627, 0.0], [0.0, 0.0, 7.957]], "positions": [[1.266075, 1.547425, -0.198944], [4.079575, 1.266075, 0.198944], [1.547425, 4.360925, -0.198944], [4.360925, 4.079575, 0.198944], [0.281322, 0.0, 1.98925], [2.532178, 2.8135, 1.98925], [1.266075, 1.547425, 4.177444], [4.079575, 1.266075, 3.779556], [1.547425, 4.360925, 4.177444], [4.360925, 4.079575, 3.779556], [-0.281322, 0.0, 5.96775], [3.094822, 2.8135, 5.96775], [0.0, 0.0, 0.0], [2.8135, 2.8135, 0.0], [0.0, 0.0, 3.9785], [2.8135, 2.8135, 3.9785], [2.8135, 0.0, 1.98925], [0.0, 2.8135, 1.98925], [2.8135, 0.0, 5.96775], [0.0, 2.8135, 5.96775]]}, "structure_after_relaxing_A": {"symbols": ["O", "O", "O", "O", "O", "O", "O", "O", "O", "O", "O", "O", "Hf", "Ti", "Ti", "Ti", "Pb", "Pb", "Pb", "Pb"], "cell": [[5.627, 0.0, 0.0], [0.0, 5.627, 0.0], [0.002842, -0.023835, 7.98154]], "positions": [[1.248949, 1.627693, 7.887752], [3.975105, 1.245783, 0.103112], [1.654737, 4.357382, 7.878428], [4.380893, 3.975472, 0.093788], [0.150415, -0.020597, 2.061173], [2.669803, 2.826405, 2.014811], [1.447405, 1.357606, 4.079547], [4.25915, 1.434729, 3.885592], [1.370692, 4.168436, 4.095947], [4.182437, 4.245559, 3.901992], [5.479427, -0.003238, 5.920367], [2.960039, 2.77676, 5.966728], [-0.0, -0.0, -0.0], [2.8135, 2.8135, -0.0], [0.001421, -0.011918, 3.99077], [2.814921, 2.801582, 3.99077], [2.809032, -0.021255, 2.055661], [0.018607, 2.807134, 2.055517], [2.82081, -0.00258, 5.925878], [-0.015765, 2.796031, 5.926023]]}}, {"material": "KTa₀.₂₅Sb₀.₇₅O₃", "is_an_ordered_model_of_an_alloy": true, "strains_along_the_cell_vectors_in_the_plane_percent": [0.2, 0.2], "principal_strains_in_the_plane_percent": [0.2, 0.2], "strain_along_the_growth_percent": -0.21, "mean_bonds_A": {"Ta–O": 1.988, "Sb–O": 1.986}, "mean_B_O_B_angles_degrees": {"in the plane": 180.0, "across the plane": 180.0}, "electronic_permittivity_r2scan": 4.2, "share_of_exact_exchange": 0.238, "orbitals_of_the_edges_r2scan": {"valence": {"O 2p": 1.0}, "conduction": {"O 2s": 0.201, "O 2p": 0.23, "Ta 6s": 0.034, "Ta 5d": 0.005, "Sb 5s": 0.512, "K 4s": 0.013}}, "gap_eV": {"r²SCAN": 1.457, "HSE06": 2.445, "dielectric-dependent hybrid": 3.063, "that hybrid with spin–orbit coupling": 3.073}, "structure_before_relaxing_A": {"symbols": ["O", "O", "O", "O", "O", "O", "O", "O", "O", "O", "O", "O", "Ta", "Sb", "Sb", "Sb", "K", "K", "K", "K"], "cell": [[5.627, 0.0, 0.0], [0.0, 5.627, 0.0], [0.0, 0.0, 7.932681]], "positions": [[1.266075, 1.547425, -0.198323], [4.079575, 1.266075, 0.198323], [1.547425, 4.360925, -0.198323], [4.360925, 4.079575, 0.198323], [0.281342, 0.0, 1.98317], [2.532158, 2.8135, 1.98317], [1.266075, 1.547425, 4.164663], [4.079575, 1.266075, 3.768018], [1.547425, 4.360925, 4.164663], [4.360925, 4.079575, 3.768018], [-0.281342, 0.0, 5.949511], [3.094842, 2.8135, 5.949511], [0.0, 0.0, 0.0], [2.8135, 2.8135, 0.0], [0.0, 0.0, 3.966341], [2.8135, 2.8135, 3.966341], [2.8135, 0.0, 1.98317], [0.0, 2.8135, 1.98317], [2.8135, 0.0, 5.949511], [0.0, 2.8135, 5.949511]]}, "structure_after_relaxing_A": {"symbols": ["O", "O", "O", "O", "O", "O", "O", "O", "O", "O", "O", "O", "Ta", "Sb", "Sb", "Sb", "K", "K", "K", "K"], "cell": [[5.627, 0.0, 0.0], [0.0, 5.627, 0.0], [-2.7e-05, -1.6e-05, 7.925163]], "positions": [[1.407015, 1.406975, 7.925119], [4.220008, 1.407043, 7.2e-05], [1.406964, 4.219941, 7.925091], [4.219958, 4.220009, 4.4e-05], [6.3e-05, -2.5e-05, 1.9849], [2.813353, 2.813518, 1.985481], [1.407139, 1.40753, 3.962656], [4.219454, 1.40715, 3.962473], [1.407519, 4.219834, 3.962691], [4.219834, 4.219455, 3.962507], [5.62691, 9e-06, 5.940263], [2.81362, 2.813466, 5.939683], [0.0, -0.0, 0.0], [2.8135, 2.8135, 0.0], [-1.4e-05, -8e-06, 3.962582], [2.813486, 2.813492, 3.962582], [2.813475, 1.4e-05, 1.991652], [-3.8e-05, 2.813504, 1.991646], [2.813498, -2.9e-05, 5.933512], [1.1e-05, 2.813481, 5.933517]]}}], "superlattice": {"thicknesses_A": {"KTa₀.₂₅Sb₀.₇₅O₃": 21.8, "PbHf₀.₂₅Ti₀.₇₅O₃": 25.9}, "atoms_held": [1, 3, 6, 8, 11, 14, 17, 20, 23, 26, 29, 31, 34, 36, 39, 42, 45, 48, 51, 53, 56, 59, 63, 66, 70, 73, 76, 79, 82, 85, 89, 92, 95, 98, 102, 105, 108, 111, 115, 118], "structure_before_relaxing_A": {"symbols": ["O", "O", "O", "O", "O", "O", "O", "O", "O", "O", "O", "O", "O", "O", "O", "O", "O", "O", "O", "O", "O", "O", "O", "O", "O", "O", "O", "O", "O", "O", "O", "O", "O", "Ta", "Ta", "Ta", "Sb", "Sb", "Sb", "Sb", "Sb", "Sb", "Sb", "Sb", "K", "K", "K", "K", "K", "K", "K", "K", "K", "K", "K", "O", "O", "O", "O", "O", "O", "O", "O", "O", "O", "O", "O", "O", "O", "O", "O", "O", "O", "O", "O", "O", "O", "O", "O", "O", "O", "O", "O", "O", "O", "O", "O", "O", "O", "O", "O", "O", "O", "O", "Hf", "Hf", "Hf", "Ti", "Ti", "Ti", "Ti", "Ti", "Ti", "Ti", "Ti", "Ti", "Ti", "Pb", "Pb", "Pb", "Pb", "Pb", "Pb", "Pb", "Pb", "Pb", "Pb", "Pb", "Pb", "Pb"], "cell": [[5.627, 0.0, 0.0], [0.0, 5.627, 0.0], [0.009162, -0.077508, 47.734203]], "positions": [[1.416204, 1.329483, 47.734159], [1.407015, 1.406975, 7.925119], [1.406988, 1.406959, 15.850282], [4.219981, 1.407027, 7.925235], [4.219954, 1.407011, 15.850398], [1.416153, 4.142449, 47.734131], [1.406964, 4.219941, 7.925091], [1.406937, 4.219925, 15.850254], [4.219931, 4.219993, 7.925207], [4.219904, 4.219977, 15.85037], [5.627063, -2.5e-05, 1.9849], [5.627036, -4.1e-05, 9.910063], [5.627009, -5.7e-05, 17.835226], [2.813353, 2.813518, 1.985481], [2.813326, 2.813502, 9.910644], [2.813299, 2.813486, 17.835807], [1.407139, 1.40753, 3.962656], [1.407112, 1.407514, 11.887819], [1.407085, 1.407498, 19.812982], [4.219454, 1.40715, 3.962473], [4.219427, 1.407134, 11.887636], [4.2194, 1.407118, 19.812799], [1.407519, 4.219834, 3.962691], [1.407492, 4.219818, 11.887854], [1.407465, 4.219802, 19.813017], [4.219834, 4.219455, 3.962507], [4.219807, 4.219439, 11.88767], [4.21978, 4.219423, 19.812833], [5.62691, 9e-06, 5.940263], [5.626883, -7e-06, 13.865426], [2.81362, 2.813466, 5.939683], [2.813593, 2.81345, 13.864846], [2.813566, 2.813434, 21.790009], [0.0, -0.0, -0.0], [5.626973, -1.6e-05, 7.925163], [5.626946, -3.2e-05, 15.850326], [2.813473, 2.813484, 7.925163], [2.813446, 2.813468, 15.850326], [5.626986, -8e-06, 3.962582], [5.626959, -2.4e-05, 11.887745], [5.626932, -4e-05, 19.812908], [2.813486, 2.813492, 3.962582], [2.813459, 2.813476, 11.887745], [2.813432, 2.81346, 19.812908], [2.813475, 1.4e-05, 1.991652], [2.813448, -2e-06, 9.916815], [2.813421, -1.8e-05, 17.841978], [5.626962, 2.813504, 1.991646], [5.626935, 2.813488, 9.916809], [5.626908, 2.813472, 17.841972], [2.813498, -2.9e-05, 5.933512], [2.813471, -4.5e-05, 13.858675], [5.627011, 2.813481, 5.933517], [5.626984, 2.813465, 13.85868], [5.626957, 2.813449, 21.783843], [1.246743, 1.645525, 23.695795], [1.249585, 1.62169, 31.677335], [1.252427, 1.597855, 39.658875], [3.975741, 1.23978, 23.892695], [3.978583, 1.215945, 31.874235], [3.981425, 1.19211, 39.855775], [3.975105, 1.245783, 0.103112], [1.652531, 4.375214, 23.686471], [1.655373, 4.351379, 31.668011], [1.658215, 4.327544, 39.649551], [4.381529, 3.969469, 23.883371], [4.384371, 3.945634, 31.864911], [4.387213, 3.921799, 39.846451], [4.380893, 3.975472, 0.093788], [0.151051, -0.0266, 25.850756], [0.153893, -0.050435, 33.832296], [0.156735, 5.55273, 41.813836], [2.670439, 2.820402, 25.804394], [2.673281, 2.796567, 33.785934], [2.676123, 2.772732, 41.767474], [1.448041, 1.351603, 27.86913], [1.450883, 1.327768, 35.85067], [1.453725, 1.303933, 43.83221], [4.259786, 1.428726, 27.675175], [4.262628, 1.404891, 35.656715], [4.26547, 1.381056, 43.638255], [1.371328, 4.162433, 27.88553], [1.37417, 4.138598, 35.86707], [1.377012, 4.114763, 43.84861], [4.183073, 4.239556, 27.691575], [4.185915, 4.215721, 35.673115], [4.188757, 4.191886, 43.654655], [5.477221, 0.014594, 21.72841], [5.480063, -0.009241, 29.70995], [5.482905, -0.033076, 37.69149], [5.485747, -0.056911, 45.67303], [2.960675, 2.770757, 29.756311], [2.963517, 2.746922, 37.737851], [2.966359, 2.723087, 45.719391], [5.627636, -0.006003, 23.789583], [5.630478, -0.029838, 31.771123], [5.63332, -0.053673, 39.752663], [2.814136, 2.807497, 23.789583], [2.816978, 2.783662, 31.771123], [2.81982, 2.759827, 39.752663], [2.8135, 2.8135, 0.0], [5.629057, -0.017921, 27.780353], [5.631899, -0.041756, 35.761893], [5.634741, -0.065591, 43.743433], [2.815557, 2.795579, 27.780353], [2.818399, 2.771744, 35.761893], [2.821241, 2.747909, 43.743433], [2.809668, -0.027258, 25.845244], [2.81251, -0.051093, 33.826784], [2.815352, 5.552072, 41.808324], [0.019243, 2.801131, 25.8451], [0.022085, 2.777296, 33.82664], [0.024927, 2.753461, 41.80818], [2.818604, 0.015252, 21.733921], [2.821446, -0.008583, 29.715461], [2.824288, -0.032418, 37.697001], [2.82713, -0.056253, 45.678541], [5.611871, 2.790028, 29.715606], [5.614713, 2.766193, 37.697146], [5.617555, 2.742358, 45.678686]]}, "structure_after_relaxing_A": {"symbols": ["O", "O", "O", "O", "O", "O", "O", "O", "O", "O", "O", "O", "O", "O", "O", "O", "O", "O", "O", "O", "O", "O", "O", "O", "O", "O", "O", "O", "O", "O", "O", "O", "O", "Ta", "Ta", "Ta", "Sb", "Sb", "Sb", "Sb", "Sb", "Sb", "Sb", "Sb", "K", "K", "K", "K", "K", "K", "K", "K", "K", "K", "K", "O", "O", "O", "O", "O", "O", "O", "O", "O", "O", "O", "O", "O", "O", "O", "O", "O", "O", "O", "O", "O", "O", "O", "O", "O", "O", "O", "O", "O", "O", "O", "O", "O", "O", "O", "O", "O", "O", "O", "Hf", "Hf", "Hf", "Ti", "Ti", "Ti", "Ti", "Ti", "Ti", "Ti", "Ti", "Ti", "Ti", "Pb", "Pb", "Pb", "Pb", "Pb", "Pb", "Pb", "Pb", "Pb", "Pb", "Pb", "Pb", "Pb"], "cell": [[5.627, 0.0, 0.0], [0.0, 5.627, 0.0], [0.009162, -0.077508, 47.734203]], "positions": [[1.431507, 1.278569, 47.664109], [1.407015, 1.406975, 7.925119], [1.407889, 1.40649, 15.841574], [4.219981, 1.407027, 7.925235], [4.2215, 1.406286, 15.845575], [1.421677, 4.092663, 47.68466], [1.406964, 4.219941, 7.925091], [1.40839, 4.218707, 15.840433], [4.219931, 4.219993, 7.925207], [4.221572, 4.218331, 15.844802], [5.632013, -0.009943, 1.990302], [5.627036, -4.1e-05, 9.910063], [5.636084, -0.003719, 17.814717], [2.804008, 2.821169, 1.969855], [2.813326, 2.813502, 9.910644], [2.807224, 2.813773, 17.824914], [1.401379, 1.408094, 3.954441], [1.407112, 1.407514, 11.887819], [1.417064, 1.39805, 19.801319], [4.219137, 1.407889, 3.949671], [4.219427, 1.407134, 11.887636], [4.231899, 1.410295, 19.779597], [1.40244, 4.224318, 3.962781], [1.407492, 4.219818, 11.887854], [1.426918, 4.236187, 19.813733], [4.217628, 4.224705, 3.955331], [4.219807, 4.219439, 11.88767], [4.202501, 4.241558, 19.791884], [5.623892, 0.002312, 5.944632], [5.626883, -7e-06, 13.865426], [2.813527, 2.812116, 5.934267], [2.813593, 2.81345, 13.864846], [2.832832, 2.910769, 21.753829], [-0.019344, 0.075112, 0.027606], [5.626973, -1.6e-05, 7.925163], [5.629189, -0.000576, 15.836851], [2.813473, 2.813484, 7.925163], [2.814697, 2.812475, 15.84435], [5.624209, 0.001543, 3.969364], [5.626959, -2.4e-05, 11.887745], [5.629419, 0.00145, 19.776233], [2.809332, 2.817374, 3.948937], [2.813459, 2.813476, 11.887745], [2.820201, 2.789511, 19.800987], [2.806816, 0.025555, 1.970505], [2.813448, -2e-06, 9.916815], [2.815945, -0.00512, 17.822814], [5.615971, 2.829235, 1.969209], [5.626935, 2.813488, 9.916809], [5.629618, 2.816077, 17.828438], [2.81197, 0.001693, 5.928361], [2.813471, -4.5e-05, 13.858675], [5.625113, 2.814086, 5.928274], [5.626984, 2.813465, 13.85868], [5.628839, 2.790663, 21.831923], [1.403904, 1.518902, 23.817687], [1.249585, 1.62169, 31.677335], [1.318918, 1.520594, 39.693598], [4.177317, 1.469503, 23.862523], [3.978583, 1.215945, 31.874235], [3.997798, 1.173968, 39.809912], [4.214539, 1.359571, -0.036941], [1.529281, 4.281243, 23.781193], [1.655373, 4.351379, 31.668011], [1.624974, 4.260537, 39.654415], [4.150401, 4.23009, 23.843134], [4.384371, 3.945634, 31.864911], [4.399474, 3.896091, 39.805617], [4.238448, 4.161373, -0.051743], [0.070042, 0.109679, 25.859112], [0.153893, -0.050435, 33.832296], [0.048969, 5.442866, 41.836644], [2.744509, 2.904512, 25.816577], [2.673281, 2.796567, 33.785934], [2.828641, 2.657896, 41.789248], [1.401465, 1.492131, 27.840254], [1.450883, 1.327768, 35.85067], [1.429825, 1.257937, 43.795017], [4.246883, 1.48913, 27.726093], [4.262628, 1.404891, 35.656715], [4.224245, 1.231261, 43.741309], [1.419821, 4.290496, 27.843258], [1.37417, 4.138598, 35.86707], [1.410379, 4.086935, 43.808051], [4.2083, 4.28883, 27.733048], [4.185915, 4.215721, 35.673115], [4.267176, 4.038137, 43.758776], [5.620331, -0.011376, 21.719331], [5.536471, 0.096409, 29.707592], [5.482905, -0.033076, 37.69149], [5.625063, -0.171822, 45.74955], [2.916041, 2.87758, 29.761302], [2.963517, 2.746922, 37.737851], [2.88565, 2.633073, 45.736511], [5.627635, -0.033301, 23.787718], [5.630478, -0.029838, 31.771123], [5.627179, -0.029567, 39.759753], [2.811271, 2.722153, 23.855022], [2.816978, 2.783662, 31.771123], [2.809904, 2.798893, 39.730247], [2.780141, 2.933256, 0.055934], [5.622697, -0.15054, 27.777694], [5.631899, -0.041756, 35.761893], [5.628486, 0.053845, 43.767186], [2.836533, 2.656659, 27.802208], [2.818399, 2.771744, 35.761893], [2.764391, 2.89704, 43.779493], [2.810172, -0.281712, 25.799697], [2.81251, -0.051093, 33.826784], [2.802941, 5.843979, 41.808489], [0.03745, 2.584015, 25.841108], [0.022085, 2.777296, 33.82664], [-0.139746, 2.936445, 41.833527], [2.804889, -0.239109, 21.918085], [2.812462, -0.22343, 29.712572], [2.824288, -0.032418, 37.697001], [2.774237, 0.207475, 45.735577], [5.651911, 2.62776, 29.714876], [5.614713, 2.766193, 37.697146], [5.499397, 2.944489, 45.729138]]}}, "run_times": ["r²SCAN relaxation of a strained layer in the DFT code, 4 runs (20 atoms): 44 to 153 s each on 16 vCPUs (AMD EPYC, Intel Xeon).", "r²SCAN bands and permittivity of a strained layer in the DFT code, 2 runs (20 atoms): 85 to 207 s each on 16 vCPUs (AMD EPYC, Intel Xeon).", "r²SCAN, HSE06, dielectric-dependent hybrid and spin–orbit levels of a strained layer in the DFT code, 2 runs (20 atoms): 202 to 261 s each on 16 vCPUs (AMD EPYC, Intel Xeon).", "r²SCAN relaxation of the superlattice (120 atoms): 617 s on 16 vCPUs (AMD EPYC)."]}